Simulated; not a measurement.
{"formula": "CsRb2HfBr8", "space_group": "P2/m", "property": "orbital make-up of the electronic states", "method": {"name": "r²SCAN+rVV10, with Löwdin's projections of the states", "program": "our DFT code", "known_error": "In our tests on 61 crystals, our DFT code and VASP agreed within 0.05 eV on a centre and 1 point on a share nine times in ten, but another choice of orbitals often changes a share by 10 to 60% of itself, and typically moves a centre by 0.1 eV, or by 0.3 for an early metal's d and 0.7 for a metal's p."}, "notes": ["Our DFT code projects the states on free atoms' orbitals, made orthogonal by Löwdin's method, and our own script averages over energy, so counts and shares are approximate.", "A shell's centre is the mean energy of the middle 80% of its filled states, over all its element's atoms, and its marks are the means around their 10% and 90% points. Its count includes its share of the bonds, so a formally empty shell has one too.", "Energies are from the Fermi level, and states are counted down to −17 eV. A shell may have gaps between its marks, so its centre is a mean and needn't be a level. Weight in a distant band can pull a mark far out, and the centre too.", "Densities of states are of both spins, and are converged to about 5%, except beside narrow peaks and in dips. Those at the Fermi level are averaged over about 0.1 eV, so beside a steep edge they take in its tail.", "The empty d shells of Cs and Rb aren't projected on, though those of Ca, Sr and Ba are. So the other atoms' figures take in part of that weight, and can read up to about a fifth higher than they would beside one of those three.", "The rest of the states lies in shells that aren't named, such as most elements' outer s, or in no orbital, as between the atoms. Most metals' empty p shells aren't projected on, so their neighbours' counts and shares take in part of that weight.", "These states are calculated without spin–orbit coupling, which would split Br 4p, Cs 5p, Hf 5d and Rb 4p."], "caution": "The crystal's structure or ground state is in some doubt; see the notes after the results.", "values": {"filled_shells": {"Cs 5p": {"electrons_per_atom": 6.0, "centre_eV": -7.85, "lower_mark_eV": -7.9, "upper_mark_eV": -7.8}, "Rb 4p": {"electrons_per_atom": 6.0, "centre_eV": -10.22, "lower_mark_eV": -10.3, "upper_mark_eV": -10.2}, "Hf 5d": {"electrons_per_atom": 2.5, "centre_eV": null, "lower_mark_eV": null, "upper_mark_eV": -2.8}, "Br 4p": {"electrons_per_atom": 5.4, "centre_eV": -2.53, "lower_mark_eV": -4.0, "upper_mark_eV": -1.5}}, "states_at_the_fermi_level_per_eV_per_atom": 0.047, "mean_states_per_eV_per_atom_in_ranges_from_the_fermi_level": {"−1.5 to 0 eV": 0.3, "−0.3 to 0 eV": 0.044, "0 to 0.3 eV": 0.05, "0 to 1.5 eV": 0.056}, "shares_at_the_fermi_level_percent": {"Br 4p": 97, "the rest": 3}, "states_at_the_fermi_level_per_eV_per_atom_of_its_element": {"Hf 5d": 0.0, "Br 4p": 0.069}}, "structure": {"cell": {"a": 6.045, "b": 7.334, "c": 9.695, "beta": 107.23}, "sites": [["Cs", "1a", 0, 0, 0], ["Rb", "2n", 0.3478, 0.5, 0.6841], ["Hf", "1c", 0, 0, 0.5], ["Br", "2m", 0.359, 0, 0.7318], ["Br", "2n", 0.2439, 0.5, 0.0008], ["Br", "4o", 0.1776, 0.2497, 0.3737]], "relaxed_in": "r²SCAN+rVV10", "starting_structure": "a calculated one from the Alexandria database"}, "ground_state": {"method": "r²SCAN+rVV10", "program": "our DFT code", "energy_above_hull_meV_per_atom": 44, "magnetic_order": "none"}, "notes_on_the_results": {"notes": ["Part of Hf 5d lies far down, among the s bands, which pull its lower mark down to −13.1 eV, and can pull its centre too, which comes out at −4.34 eV, so neither is given as a value.", "Within 1.5 eV of the Fermi level the density of states, per eV and atom and averaged over about 0.1 eV, is highest (2.16) at the lower end of that range. Within 1.5 eV of the Fermi level it is lowest (0.000) at the upper end of that range.", "The remaining notes are on the crystal's structure and ground state.", "The ground state's Fermi level lies about 1.1 eV below a gap of about 1.2 eV, with 1 hole between them for every 12 atoms.", "In our runs, under 1% of the halogen-rich crystals that began from a measured structure were metals without moments. So the real crystal may distort, split its valences or take moments, and have a gap, though HSE06 seldom opened one in such a metal's own structure."]}, "run_times": {"this_property": ["Our DFT code, r²SCAN+rVV10 single point with density of states (12 atoms, 120 k-points, 756-point k-mesh for the density of states): 63 s on 16 vCPUs (Intel Xeon)."]}}